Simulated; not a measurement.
{"formula": "Sr6Bi2SbN", "space_group": "P2_1/c", "property": "effective masses", "method": {"name": "r²SCAN+rVV10 without spin–orbit coupling or phonons, as the bare bands' conductivity masses, averaged over each edge's carriers at 300 K", "program": "The DFT code and BoltzTraP2 26.3.1", "known_error": "Without spin–orbit coupling, masses in compounds of Tl, Pb, Bi, Po or At can be far off, and in our tests on two lead chalcogenides were about four times the measured ones or more."}, "notes": ["A carrier's mass is the harmonic mean over directions.", "The distance to the next band is the least at one k-point, among the states within 0.1 eV of the edge.", "Spin–orbit coupling on its heavy atoms can change the masses markedly.", "The remaining notes are on the crystal's structure and ground state.", "Without spin–orbit coupling, the gap in r²SCAN+rVV10 of a compound of Pb, Bi or Po can be far wider than the real one, as it is in PbTe and Bi₂Te₃.", "With spin–orbit coupling a gap in r²SCAN+rVV10 is usually too narrow, so it needn't be nearer the real one than the gap without."], "values": {"electron_mass_mₑ": 0.14, "electron_masses_by_direction_mₑ": {"along b": 0.12, "at 14° from c": 0.15, "at 14° from the normal to the bc plane": 0.17}, "electron_density_of_states_mass_mₑ": 0.14, "effective_density_of_conduction_states_at_300_K_per_cm3": 1.3e+18, "conduction_bottom_at": "Γ", "distance_to_the_next_conduction_band_eV": 0.5, "hole_mass_mₑ": 1.8, "hole_masses_by_direction_mₑ": {"normal to the ab plane": 1.1, "along b": 2.2, "along a": 3.2}, "hole_density_of_states_mass_mₑ": 2.0, "effective_density_of_valence_states_at_300_K_per_cm3": 7e+19, "valence_top_at": "Γ", "distance_to_the_next_valence_band_eV": 0.0}, "structure": {"cell": {"a": 7.754, "b": 8.151, "c": 13.561, "beta": 124.93}, "sites": [["Sr", "4e", 0.1713, 0.1754, 0.4526], ["Sr", "4e", 0.2774, 0.72, 0.4482], ["Sr", "4e", 0.3699, 0.0356, 0.2742], ["Bi", "4e", 0.2321, 0.0634, 0.7497], ["Sb", "2a", 0, 0, 0], ["N", "2d", 0.5, 0, 0.5]], "relaxed_in": "r²SCAN+rVV10", "starting_structure": "a calculated one from the Alexandria database"}, "ground_state": {"method": "r²SCAN+rVV10", "program": "dft", "energy_above_hull_meV_per_atom": 116, "magnetic_order": "none"}, "run_times": {"this_property": ["r²SCAN+rVV10 single point with band energies, 6 runs (20 atoms, 36 k-points): from 18 s (bands at 25 k-points) to 66 s (bands at 320 k-points) on 16 vCPUs (AMD EPYC), summing to 4.4 min.", "BoltzTraP2, band interpolation and Boltzmann transport (20 atoms, 7 bands, 695 irreducible k-points): 12 s on 4 vCPUs (AMD EPYC).", "Together these used 71 vCPU-minutes."]}}